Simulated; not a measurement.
{"formula": "BaSrMgZn", "space_group": "P4mm", "property": "electric field gradients and quadrupole couplings", "method": {"name": "r²SCAN", "program": "dft", "known_error": "In our tests on 74 crystals, 83 quadrupole couplings of various elements lay typically 10% from the measured ones, and within 25% four times in five, though small ones can be far off."}, "notes": ["The gradients are for atoms at rest. Vzz is the tensor's principal value of largest size. A coupling is the size of eQVzz/h, for the isotope's tabulated quadrupole moment Q (Stone, IAEA, INDC(NDS)-0833, 2021)."], "caution": "Some of these results are doubtful; see the notes after them.", "structure": {"cell": {"a": 4.054, "c": 8.536}, "sites": [["Ba", "1a", 0, 0, 0], ["Sr", "1a", 0, 0, 0.4502], ["Mg", "1b", 0.5, 0.5, 0.7087], ["Zn", "1b", 0.5, 0.5, 0.244]], "relaxed_in": "r²SCAN", "starting_structure": "a calculated one from the Alexandria database"}, "values": {"sites": {"Ba": {"Vzz_1e21_V_per_m2": -3.33, "asymmetry": 0.0, "isotope": "137Ba", "quadrupole_coupling_size_MHz": 19.0, "highest_NQR_line_MHz": 9.5}, "Sr": {"Vzz_1e21_V_per_m2": 1.08, "asymmetry": 0.0, "isotope": "87Sr", "quadrupole_coupling_size_MHz": 7.95, "highest_NQR_line_MHz": 1.32}, "Mg": {"Vzz_1e21_V_per_m2": -0.1, "asymmetry": 0.0, "isotope": "25Mg", "quadrupole_coupling_size_MHz": 0.481, "highest_NQR_line_MHz": 0.144}, "Zn": {"Vzz_1e21_V_per_m2": 0.02}}}, "ground_state": {"method": "r²SCAN", "program": "dft", "energy_above_hull_meV_per_atom": 45, "magnetic_order": "none"}, "notes_on_the_results": {"notes": ["At Zn, a coarser mesh of k-points changes the gradient by 22%.", "At Ba, Sr and Mg, a coarser mesh of k-points may change the gradient by up to a quarter, or by 0.04 × 10²¹ V/m² where it is small.", "At Zn the asymmetry comes out as 0.00, with Vzz along c, and 67Zn's coupling and highest NQR line as 0.072 and 0.022 MHz. Only Vzz is given as a value, and it shows only that the gradient is near zero, since in a metal so small a one may be mostly the k-mesh's noise."]}, "run_times": {"this_property": ["r²SCAN single point with electric field gradients (4 atoms, 7,056 k-points): 17 s on 16 vCPUs (AMD EPYC).", "r²SCAN single point with electric field gradients (4 atoms, 2,744 k-points): 31 s on 4 vCPUs (AMD EPYC).", "Together these used 6.6 vCPU-minutes."]}}